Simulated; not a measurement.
{"formula": "CuZn5", "space_group": "P-62m", "property": "plasma frequency and Fermi velocity", "method": {"name": "r²SCAN", "program": "The DFT code and BoltzTraP2 26.3.1", "known_error": "In our tests on 28 metals, its plasma frequencies missed the measured ones by 13% in the median and were mostly too high, most of all in the magnets Fe and FeSn, at 1.7 and 2.6 times the measured."}, "notes": ["BoltzTraP2 interpolated the bands from 3542 irreducible k-points. The sums over the Fermi surface are at 300 K, without spin–orbit coupling. The plasma frequency is Drude's, unscreened. All electrons are taken to have one mean free path λ, which isn't calculated. Correlations that make electrons heavier are left out."], "structure": {"cell": {"a": 4.691, "c": 4.221}, "sites": [["Cu", "1a", 0, 0, 0], ["Zn", "2c", "1/3", "2/3", 0], ["Zn", "3g", 0.3263, 0, 0.5]], "relaxed_in": "r²SCAN", "starting_structure": "a calculated one from the Open Quantum Materials Database"}, "values": {"plasma_frequency_eV": 7.69, "rms_fermi_velocity_1e5_m_per_s": 13.4, "resistivity_times_mean_free_path_1e-16_ohm_m2": 11.6, "lowest_plasma_frequency_eV": 7.29, "highest_plasma_frequency_eV": 8.44, "resistivity_times_mean_free_path_along_best_axis_1e-16_ohm_m2": 10.2, "resistivity_times_mean_free_path_along_worst_axis_1e-16_ohm_m2": 12.5}, "ground_state": {"method": "r²SCAN", "program": "dft", "energy_above_hull_meV_per_atom": 0, "magnetic_order": "none"}, "notes_on_the_results": {"notes": ["The plasma frequency is 7.29 eV in the ab plane and 8.44 along c, with a root mean square of 7.69. On their own k-mesh, these sums have 0.17 states per eV and atom at the Fermi level.", "The resistivity times λ is 12.5 × 10⁻¹⁶ Ω m² in the ab plane and 10.2 along c, with a harmonic mean of 11.6."]}, "run_times": {"this_property": ["r²SCAN single point with band energies, 6 runs (6 atoms, 810 k-points): from 12 s (bands at 84 k-points) to 28 s (bands at 320 k-points) on 4 vCPUs (AMD EPYC), summing to 2.1 min.", "r²SCAN single point with band energies, 4 runs (6 atoms, 810 k-points): from 9 s (bands at 528 k-points) to 22 s (bands at 1,771 k-points) on 16 vCPUs (AMD EPYC), summing to 66 s.", "BoltzTraP2, band interpolation and Boltzmann transport, 4 runs (6 atoms, 7 bands): from 15 s (84 irreducible k-points) to 23 s (1,280 irreducible k-points) on 4 vCPUs (AMD EPYC), summing to 72 s.", "BoltzTraP2, band interpolation and Boltzmann transport (6 atoms, 7 bands, 3,542 irreducible k-points): 79 s on 32 vCPUs (AMD EPYC).", "Together these used 73 vCPU-minutes."]}}